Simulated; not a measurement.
{"formula": "Mg4W2O9", "space_group": "C2/c", "property": "magnetic ground state among collinear orders", "method": {"name": "r²SCAN+U (U = 3 eV on W)", "program": "dft", "known_error": "On oxides and halides with a U in our tests, it told rightly whether a magnet has a net moment or is an antiferromagnet in 158 of 184, missed measured ordered moments by 0.3 μB on average, and gave an order to 10 of 11 that really have none. Its competing phases and elements may have used one too. Put on one zero, their energies agreed within 0.13 meV per atom in nine of ten, but about one magnetic run in fifty ended in another state."}, "notes": ["The moments are spins alone, and a site's is that within a sphere whose radius is about 0.4 of its atom's shortest bond. That holds only a third to three quarters of a 4d or 5d ion's spin.", "A label such as O3 counts that element's sites, in the structure's order.", "The values with spin–orbit coupling rest on a further run, with no atom moved and the spins started along c. All the others leave it out.", "The gap in r²SCAN+U may be too narrow, but a U on Mo or W can also open a gap in a crystal that is really a metal.", "The magnetic orders were compared without spin–orbit coupling, which is strong on W, and can change which is lowest.", "A U can give moments to a compound with one d electron that really has none, as it does the metal SrVO₃, and VO₂, whose ions really pair."], "caution": "Some of these results are doubtful; see the notes after them.", "structure": {"cell": {"a": 8.996, "b": 5.123, "c": 13.932, "beta": 90.87}, "sites": [["Mg", "8f", 0.1694, 0.0043, 0.3109], ["Mg", "8f", 0.1724, 0.0027, 0.5177], ["W", "8f", 0.0031, 0.493, 0.6444], ["O", "4e", 0, 0.2174, 0.25], ["O", "8f", 0.0119, 0.1749, 0.9137], ["O", "8f", 0.1481, 0.3564, 0.751], ["O", "8f", 0.1549, 0.301, 0.4165], ["O", "8f", 0.1741, 0.3466, 0.0857]], "relaxed_in": "r²SCAN+U (U = 3 eV on W)", "starting_structure": "a calculated one from the Alexandria database"}, "values": {"magnetic_order": "ferromagnetic", "kind_of_order_is_decided_in_this_method": false, "net_moment_μB_per_formula_unit": 2.0, "magnetisation_T": 0.15, "site_moments_μB": {"W": 0.39, "O3": 0.03, "O4": 0.05, "O5": 0.04}, "with_spin_orbit": {"sizes_of_spin_moments_μB": {"W": 0.37}, "net_spin_moment_μB_per_formula_unit": 1.92}, "without_it_on_the_same_k_points": {"sizes_of_spin_moments_μB": {"W": 0.39}, "net_spin_moment_μB_per_formula_unit": 2.0}, "list_of_orders": [{"order": "parallel spins", "energy_meV_per_magnetic_atom": 0}, {"order": "spins opposed in none of the W–W pairs at 2.94 Å, none at 4.02 Å, all at 5.12 Å and half at 5.18 Å", "energy_meV_per_magnetic_atom": 0.5}, {"order": "spins opposed in none of the W–W pairs at 2.94 Å, all at 4.02 Å, none at 5.12 Å and none at 5.18 Å", "energy_meV_per_magnetic_atom": 0.8}, {"order": "spins opposed in none of the W–W pairs at 2.94 Å, none at 4.02 Å, none at 5.12 Å and all at 5.18 Å", "energy_meV_per_magnetic_atom": 0.9}, {"order": "spins opposed in all of the W–W pairs at 2.94 Å, none at 4.02 Å, none at 5.12 Å and none at 5.18 Å", "energy_meV_per_magnetic_atom": 7.2}]}, "ground_state": {"method": "r²SCAN+U", "program": "dft", "energy_above_hull_meV_per_atom": 64}, "notes_on_the_results": {"notes": ["By their coarse meshes of k-points, the list's energies can be several meV off.", "The lowest calculated mixture of competing phases rests on the fitted energy of W, with which that metal's compounds are usually off by 0.1 eV for each of its atoms, and seldom by over 0.3. Alloys and other metal-rich compounds of W are left out in r²SCAN+U, and one of them might lower the mixture.", "The magnetic order is undecided, since the lowest states are too close to rank with confidence. One of them has opposed spins and no net moment, and the values are for another.", "This is the lowest state found from 13 collinear starts. The list's distances and energies, per W, are from rougher runs with fewer k-points, on the structure relaxed from parallel spins. With the full k-points, and relaxed only where that promised a gain, the best other state lies 0.5 meV per W higher. The gap depends on the order: in r²SCAN+U and on the same k-points, another state, with opposed spins and no net moment, has a gap that is 0.08 eV wider. In the rougher runs, an opposed order at +1.3 meV per W has a gap in r²SCAN+U that is 0.16 eV wider than parallel spins'. The list leaves out further states, from +1.3 up.", "The electrons with a U may settle in several states, and this is the lowest that a search found in this cell.", "A U works against bonds between atoms of Mo or W, and favours moments in their place: in our tests with r²SCAN, it removed the pairs of MoO₂'s measured structure, and took the real La₂Mo₂O₇ from 9 to 67 meV per atom above the hull. Here such atoms have moments and lie near enough to bond, so those moments, the structure and any gap may be false, and the crystal may seem more stable than it is."]}}